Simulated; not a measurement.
{"material": "V in Au at 550 K", "family": "solutes at the grain boundaries of liners, plugs and other chip metals", "design": {"metal": "Au", "solute": "V", "kelvin": 550}, "method": "The DFT code. r²SCAN with PAW at 420 eV and Gaussian smearing of 0.2 eV, extrapolated to none, with spin where the host is Co, and a starting spin on solutes that may keep one. One solute lies in a crystal of 96 to 128 atoms, or at one of three high-angle boundaries in a periodic bicrystal of 80 to 112. The learned potential PET-OMat (or PET-MAD, for Ti, and for O and F in Co, Mo and W) picks up to four sites at each, and DFT relaxes them. The boundaries' widths, the harmonic vibrations and the thermal expansion come from such a potential. White and Coghlan's isotherm combines the sites. Each energy is corrected, from DFT's stress, for the strain that the cell would release if the grain could swell or the boundary widen. The boundary's stiffness is the potential's.", "check_against_measurements": {"summary": "No usable free energy of one solute was found measured in any of these metals, so the checks are on others. On fourteen pairs in Cu, Ni, Al, Pt and Nb, the change between two solutes was 0.28 eV off, against 0.46 for predicting no change, and on ten in Fe it was 0.55 against 0.35, mostly since P and S were 1.1 and 0.7 eV too strong, with nearly every large change in the right direction. The measured values were about 0.6 of ours, so the error grows with the strength. Four pairs in hcp metals were checked, which is too few for a verdict. Ca and Y in Mg (−0.37 and −0.25 eV) were near the −0.32 and −0.27 that we derived from single boundaries' profiles (Mouhib 2024, whose own value from the peak is about −0.16, and Robson 2016). Co and Cr in Zr were too strong by 1.2 and 0.5 eV, against tracer diffusion's −0.07 and 0 (Corvalán Moya 2007), and the cause is unchecked. In an as-grown Ru film, which needn't be at equilibrium, one impurity that segregates in our calculation wasn't enriched at the boundaries (Wang and co-workers). Nothing checks the deepest site or the added volume, and the clean boundaries' energies, which the reports print, failed a check against hot metals, by threefold in W and Mo.", "properties": {"free energy of segregation to the boundaries": {"bar": "unchecked", "least_change_taken_as_resolved": "0.7 eV"}}, "failed": {"a clean boundary's energy": "an error in a change of 0.60 in the logarithm, against a bar of 0.30 and 0.50 for predicting no change"}}, "no_result": "The electrons did not reach self-consistency.", "run_times": ["r²SCAN equation of state in the DFT code (1 atoms): 14 s on 16 vCPUs (Intel Xeon).", "vibrations with the learned potential PET-OMat (108 atoms): 68 s on 16 vCPUs (Intel Xeon).", "search for sites, and vibrations, with the learned potential PET-OMat, 4 runs (96 to 108 atoms): 103 to 219 s each on 16 vCPUs (AMD EPYC).", "r²SCAN relaxation, 3 runs (96 to 108 atoms): 155 to 301 s each on 16 vCPUs (AMD EPYC, Intel Xeon).", "r²SCAN relaxation, 10 runs (96 to 108 atoms): 173 to 5,129 s each on 60 vCPUs (AMD EPYC, Intel Xeon).", "search for the boundary's structure with the learned potential PET-OMat, 3 runs (96 to 100 atoms): 54 to 71 s each on 16 vCPUs (AMD EPYC, Intel Xeon).", "r²SCAN relaxation, with no result: 13,142 s on 60 vCPUs (Intel Xeon)."]}